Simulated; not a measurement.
{"formula": "KNdTe2", "space_group": "R-3m", "property": "Seebeck coefficient against doping and temperature", "of": {"carriers": "holes"}, "method": {"name": "Boltzmann equation at a constant relaxation time, on r²SCAN's bands with spin–orbit coupling and without rVV10", "program": "VASP 6.6.1 and BoltzTraP2 26.3.1", "known_error": "In our only tests with gaps over 1 eV in r²SCAN, on three oxides and TiCoSb, whose gaps reach 2.2 eV, it fell short of all 14 measured coefficients, typically by a third. Our checks add no k-points between the lines that a note describes, so a value can occasionally be off by several times what they show, above all where many bands cross near an edge, as in a supercell."}, "notes": ["The bands are VASP's, with its own PAW files, since our DFT code can't give spin–orbit coupling with the PAW files that we made to hold 4f in the core. So their gap without the coupling can differ from the ground state's.", "Each mass is that of one parabolic band with as many holes and the same conductivity or Seebeck coefficient.", "The values without an axis are for grains of all orientations side by side.", "While one sign of carrier conducts, the coefficient depends on how the relaxation time changes with energy, and not on its length. The second set of values has scattering in proportion to the density of states, which in doped crystals missed measurements by more, nearly always falling short, and sometimes had the wrong sign.", "The highest power factor is sought among the dopings of 10¹⁷ to 10²¹ per cm³ that give the coefficient the carriers' own sign, and leave the Fermi level within 0.5 eV of the gap.", "Doping only moves the Fermi level in the static crystal's bands, which is crude at 10²¹ per cm³. Phonon drag and polarons are left out, and whether the crystal can be so doped or so heated isn't calculated.", "The remaining notes are on the crystal's structure and ground state.", "Nd is calculated as trivalent, with its 4f electrons held in the core, so their moment and levels are left out. Its PAW file is pslibrary's, regenerated with an added f projector that was set by agreement with VASP.", "The gap in r²SCAN+rVV10 is typically 20 to 30% too narrow, by our tests.", "With spin–orbit coupling a gap in r²SCAN+rVV10 is usually too narrow, so it needn't be nearer the real one than the gap without.", "The ground state's values with spin–orbit coupling are our DFT code's without it, plus the changes that VASP finds in r²SCAN, since our DFT code can't add it with our PAW files that hold 4f electrons in the core."], "caution": "The crystal's structure or ground state is in some doubt; see the notes after the results.", "structure": {"cell": {"a": 4.583, "c": 24.335}, "sites": [["K", "3a", 0, 0, 0], ["Nd", "3b", 0, 0, 0.5], ["Te", "6c", 0, 0, 0.2395]], "relaxed_in": "r²SCAN+rVV10", "starting_structure": "a measured one from the Crystallography Open Database"}, "values": {"net_doping_per_cm3": [1e+18, 1e+19, 1e+20, 1e+21], "seebeck_coefficient_microvolt_per_K": {"300 K": [396, 208, 78, 27], "600 K": [507, 312, 148, 55], "900 K": [577, 384, 204, 82]}, "seebeck_coefficient_with_scattering_by_density_of_states_microvolt_per_K": {"300 K": [336, 149, 20, 1], "600 K": [428, 233, 67, 4], "900 K": [489, 294, 114, 11]}, "seebeck_coefficient_by_axis_microvolt_per_K": {"a": {"300 K": [397, 208, 78, 25], "600 K": [506, 312, 146, 52], "900 K": [574, 381, 200, 80]}, "c": {"300 K": [391, 202, 74, 39], "600 K": [518, 325, 178, 71], "900 K": [606, 419, 245, 93]}}, "conductivity_over_relaxation_time_1e18_per_ohm_m_s": {"300 K": [0.07, 0.67, 5.0, 26], "600 K": [0.054, 0.53, 4.4, 25], "900 K": [0.043, 0.43, 3.8, 24]}, "conductivity_over_relaxation_time_by_axis_1e18_per_ohm_m_s": {"a": {"300 K": [0.097, 0.93, 7.1, 34], "600 K": [0.076, 0.74, 6.2, 33], "900 K": [0.06, 0.59, 5.2, 31]}, "c": {"300 K": [0.015, 0.15, 1.0, 11], "600 K": [0.012, 0.12, 0.99, 11], "900 K": [0.011, 0.1, 0.99, 9.5]}}, "undoped_seebeck_coefficient_microvolt_per_K": {"600 K": -54, "900 K": -119}, "undoped_seebeck_coefficient_with_scattering_by_density_of_states_microvolt_per_K": {"600 K": 628, "900 K": 339}, "undoped_seebeck_coefficient_by_axis_microvolt_per_K": {"a": {"600 K": 46, "900 K": -62}, "c": {"600 K": -656, "900 K": -455}}, "undoped_conductivity_over_relaxation_time_1e18_per_ohm_m_s": {"600 K": 3.7e-05, "900 K": 0.0037}, "undoped_conductivity_over_relaxation_time_by_axis_1e18_per_ohm_m_s": {"a": {"600 K": 4.8e-05, "900 K": 0.0048}, "c": {"600 K": 1.6e-05, "900 K": 0.0016}}, "undoped_carriers_of_each_sign_per_cm3": {"600 K": 340000000000000.0, "900 K": 4e+16}, "fermi_level_below_the_valence_band_top_eV": {"300 K": [-0.05, 0.01, 0.13, 0.39], "600 K": [-0.17, -0.05, 0.1, 0.38], "900 K": [-0.33, -0.15, 0.05, 0.36]}, "conductivity_mass_in_electron_masses": {"300 K": [0.4, 0.42, 0.56, 1.1], "600 K": [0.52, 0.53, 0.64, 1.1], "900 K": [0.65, 0.66, 0.74, 1.2]}, "seebeck_mass_in_electron_masses": {"300 K": [0.47, 0.48, 0.58, 0.91], "600 K": [0.55, 0.56, 0.64, 0.93], "900 K": [0.65, 0.66, 0.72, 0.95]}, "highest_power_factor_over_relaxation_time_1e10_W_per_m_K2_s": {"300 K": 3.3, "600 K": 10, "900 K": 18}, "doping_at_that_power_factor_per_cm3": {"300 K": 3e+19, "600 K": 2e+20, "900 K": 3e+20}, "seebeck_coefficient_at_that_power_factor_microvolt_per_K": {"300 K": 134, "600 K": 117, "900 K": 130}, "gap_of_these_bands_eV": 1.24}, "ground_state": {"method": "r²SCAN+rVV10", "program": "our DFT code", "energy_above_hull_meV_per_atom": 0, "magnetic_order_without_4f_moments": "none"}, "notes_on_the_results": {"notes": ["The bands have a gap of 1.24 eV, against a gap of 1.54 eV without spin–orbit coupling. The 4f electrons of Nd are held in the core. That leaves out their moments, which would scatter the carriers, and their levels, which may lie in the gap and trap them.", "Within 0.3 eV of their top, the valence bands have maxima at Γ (one valley) and at Γ (one valley, 0.21 eV lower).", "The sums count the calculated bands' states within 1.2 eV of the band edges, with BoltzTraP2's limit on the Fermi function's argument (fd._FD_XMAX) set to 60. For the second set, our script finds the mean squared velocity at each energy in bins of 0.005 meV, on up to eight randomly shifted k-meshes.", "BoltzTraP2 interpolated the bands from 401 k-points that symmetry leaves distinct, and misses further points near the edges by about 1 meV. The crystal's lattice planes lie up to 8.1 Å apart, so each k-point near a band edge was put on a line of 16 across the zone, at right angles to those planes. As a check, the sums were repeated with lines of half as many, and with a Fourier series that is smoother from one line to the next, each time with other random shifts. That changes the given tables of Seebeck coefficients and conductivities by 2% or less, with a coefficient's size taken as at least 86 μV/K and at most 500.", "The undoped values hang on the gap, and the coefficient above all on the assumption that electrons and holes have the same relaxation time. At 600 and 900 K the two sets disagree even in its sign, so the bands alone don't settle it. At 600 and 900 K they hold only for a perfect crystal, since a real one's defects can outnumber so few carriers. At 300 K so few carriers cross the gap that they aren't given.", "The remaining notes are on the crystal's structure and ground state.", "The ground state's band edges weren't searched for again with spin–orbit coupling, so its gap with that may be too wide."]}, "run_times": {"this_property": ["VASP, r²SCAN single point, 2 runs (4 atoms): 17 s (32 k-points, light settings) and 51 s (196 k-points) on 4 vCPUs (AMD EPYC).", "VASP, r²SCAN single point with band energies (4 atoms, 64 k-points, bands at 63 k-points): 85 s on 4 vCPUs (AMD EPYC).", "VASP, r²SCAN+SOC single point with band energies, 4 runs (4 atoms, 64 k-points): from 2.6 min (bands at 35 k-points) to 13 min (bands at 231 k-points) on 16 vCPUs, summing to 26 min.", "BoltzTraP2, band interpolation and Boltzmann transport, 3 runs (4 atoms, 6 bands): from 18 s (301 irreducible k-points) to 19 s (401 irreducible k-points) on 4 vCPUs (Intel Xeon), summing to 55 s.", "BoltzTraP2, band interpolation and search for valleys (4 atoms, 6 bands, 176 irreducible k-points): 4 s on 4 vCPUs (AMD EPYC).", "Together these used 7.1 vCPU-hours."]}}